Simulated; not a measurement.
{"formula": "Bi4Ta2O11", "space_group": "P-1", "property": "point defect", "of": {"defect": "O vacancy", "site": ["O", "2i", 0.4821, 0.4537, 0.685]}, "method": {"name": "HSE06 supercell at one k-point, with the atoms held where r²SCAN left them after a search in PBEsol, and corrected for its size", "program": "VASP 6.6.1, with our DFT code for the band gap and the permittivities, and pydefect 0.10.1 for the correction", "known_error": "Seven anion vacancies' levels were 0.5 eV from measured ones on average."}, "notes": ["In such a compound of Bi and Ta, HSE06's gap may be too wide as well as too narrow, and the levels' depths err with it.", "The remaining notes are on the crystal's structure and ground state.", "With spin–orbit coupling a gap in r²SCAN is usually too narrow, so it needn't be nearer the real one than the gap without."], "caution": "Some of these results are doubtful; see the notes after them.", "structure": {"cell": {"a": 6.613, "b": 7.668, "c": 9.942, "alpha": 79.01, "beta": 89.57, "gamma": 89.87}, "sites": [["Bi", "2i", 0.0679, 0.0488, 0.3169], ["Bi", "2i", 0.1096, 0.5459, 0.3317], ["Bi", "2i", 0.2491, 0.8732, 0.023], ["Bi", "2i", 0.2644, 0.3749, 0.0196], ["Ta", "2i", 0.4105, 0.2024, 0.6906], ["Ta", "2i", 0.4155, 0.703, 0.6865], ["O", "2i", 0.0408, 0.0875, 0.1049], ["O", "2i", 0.0947, 0.6131, 0.118], ["O", "2i", 0.1316, 0.2576, 0.651], ["O", "2i", 0.1315, 0.6565, 0.673], ["O", "2i", 0.2832, 0.2691, 0.2623], ["O", "2i", 0.2862, 0.8542, 0.2629], ["O", "2i", 0.3428, 0.9464, 0.713], ["O", "2i", 0.3884, 0.1754, 0.8947], ["O", "2i", 0.4123, 0.6335, 0.9014], ["O", "2i", 0.4821, 0.4537, 0.685], ["O", "2i", 0.4941, 0.7823, 0.4998]], "relaxed_in": "r²SCAN", "starting_structure": "a calculated one from the Materials Project"}, "values": {"host_band_gap_eV": 4.06, "stable_charges": [2, 0], "further_charges_may_be_stable": true, "transition_levels": [{"charges": "+2/0", "above_valence_band_eV": 2.8, "below_conduction_band_eV": 1.26}]}, "ground_state": {"method": "r²SCAN", "program": "our DFT code", "energy_above_hull_meV_per_atom": 0, "magnetic_order": "none"}, "notes_on_the_results": {"notes": ["Charges from +2 to 0 were calculated, in a supercell of 68 atoms whose images lie 10.1 Å apart. There, at one mean-value k-point, away from Γ, VASP relaxed nine defect structures with PBEsol, and then, with r²SCAN, the best at each charge that the defect held. A relaxation stops, often at its first step in the second functional, once it is predicted to gain under 4 meV more in the first or 8 meV in the second, and that gain is counted. One that runs out of steps may have up to 50 meV left. The size correction (after Kumagai and Oba) uses a static permittivity of 33 to 89 by axis. Of three sites it is on the one that is lowest at a charge of +2, by 0.36 and 0.70 eV in PBEsol. Its other charges were started only there, and on another site its levels may differ. Of the eleven sites that O has, only three were calculated.", "VASP then ran HSE06 on three of the defect's structures and on the perfect cell, with the atoms held. Those are the states that were stable in r²SCAN or might become so, and the hybrid hasn't tested any other charge. The valence-band top is the perfect cell's highest level, moved by r²SCAN's step from its k-point to the true top, and the gap of 4.1 eV is HSE06's by our DFT code. These values leave out spin–orbit coupling, which narrows the ground state's gap by 0.38 eV.", "As the Fermi level rises through the gap, the defect's charge seems to go from +2 to 0. (+2/0) lies 2.80 eV above the valence-band top and 1.26 eV below the conduction-band bottom. It takes more than one electron at once (negative U), and there the charge +1 lies 0.16 eV higher. No negative state was found to be stable in the gap.", "Counting from the valence-band top, the study from r²SCAN's energies, in the same gap, has (+2/0) at 2.77 eV.", "At a charge of +2, one O atom nearby moves 2.4 Å, into the empty site (so that the vacancy is then on that atom's site), and then has 2 Ta at 1.96 to 2.02 Å. At a charge of 0, one O atom nearby moves 2.6 Å, into the empty site (so that the vacancy is then on that atom's site), and then has 2 Ta at 1.96 to 2.00 Å.", "No run was made at a negative charge, since the search stops where PBEsol shows no level of the defect's own for more electrons, so such a state isn't ruled out.", "At a charge of +2 and 0 the vacancy has moved from the site that is named to a neighbouring one, which may be of another kind. Only the nearest neighbours are listed, so longer bonds may be left out.", "The study in r²SCAN has these doubts, which the hybrid hasn't tested. A separate search, for the crystal's neutral vacancies, which our DFT code relaxed from a learned potential's guesses, found this defect lower, with a formation energy at the valence-band top of 1.13 eV at a charge of 0, though perhaps on another site. So a stable charge or a level may be missing or wrong here.", "The remaining notes are on the crystal's structure and ground state.", "The ground state's band edges weren't searched for again with spin–orbit coupling, so its gap with that may be too wide.", "Without spin–orbit coupling, a wide gap in r²SCAN of an oxide of Bi is typically within about 10% of the measured edge of absorption."]}, "run_times": {"this_property": ["Our DFT code, r²SCAN single point (34 atoms, 18 k-points): 9 s on 16 vCPUs (AMD EPYC).", "Our DFT code, HSE06 single point with band energies (34 atoms, 18 k-points, bands at 2 k-points): 4.4 min on 16 vCPUs (AMD EPYC).", "Our DFT code, r²SCAN single point with band energies (34 atoms, 48 k-points, bands at 4 k-points): 16 s on 16 vCPUs (AMD EPYC).", "Our DFT code, r²SCAN DFPT Γ-point phonons, permittivity and Born charges with their ground state (34 atoms, 18 k-points, further k-points of its own for the field's response): 2.5 min on 16 vCPUs (AMD EPYC).", "pydefect, finite-size charge corrections, 10 runs: 2 to 3 s each on 4 vCPUs (AMD EPYC), summing to 26 s.", "Its runs, timed or not, include those on the perfect crystal, and the semilocal search for the defect's structures."]}}